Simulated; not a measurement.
{"material": "amorphous SiO₂/largely crystalline HfO₂ with an oxide layer of 50% Gd and 50% P", "family": "dipole layers between amorphous silica and largely crystalline hafnia", "design": {"dopant": "P", "codopant": "Gd", "share": 50}, "added_cations_1e14_per_cm2": {"Gd": 3.63, "P": 3.63}, "method": "Learned potentials made this structure. NEP89 quenched the two films, and PET-MAD relaxed them, and then, with every mass set to 25 u, melted the middle of the stack at 5000 K, held it at 3200 K for 4.5 ps, cooled it to 1400 K in 9 ps and then to 100 K, and relaxed it. r²SCAN in VASP at 420 eV (PAW, Γ point, dipole correction) then relaxed it for up to 12 steps, towards 0.12 eV/Å. Atoms tagged 0 stayed where the potentials put them, and those tagged 2 moved as one body. A threshold shift is the vacuum step of a blank, which is the same stack with a layer of HfO₂, less this stack's. The learned potential is poor for open 4f shells, so it melted Y in place of Gd, and only the DFT relaxation tells the two apart. There Gd is trivalent, with its 4f electrons held in the core, so their levels are left out of the gap. In trials with P alone, no chain of bonds joined the silica to the hafnia in 3 of 16 cells. The shift of such a cell is that of two separate faces with the oxide between them, and not of a bonded gate stack. Our DFT code has no PAW file of Eu, Gd or Yb with 4f in the core, so VASP calculated these cells. The undoped ones are our DFT code's.", "check_against_measurements": "This method missed its check: for six elements, differences between mean shifts were 0.32 V off, where 0.25 was allowed and predicting no change gives 0.44. That supports a large change's direction, and not its size. The other quantities are unchecked. Measured with Gd alone, in other stacks: about −0.35 V from a cap of unknown dose, though +0.11 V without the gate's silicon overlayer (Caraveo-Frescas et al., Applied Physics Letters, 2012). No measured shift was compared for P.", "limits": "There is no silicon channel, gate metal or fixed charge, and the layer was put at the interface by hand. The potentials have no explicit long-range electrostatics. PET-MAD's energies favour large dipoles more than r²SCAN's do, so it probably exaggerates differences between layers. The slab's free faces can set its gap. The melt's height is fixed by an assumed volume for each oxide, which the added thickness mostly repeats.", "note": "This is one small glass. Its step scatters from glass to glass by 0.6 to 1.2 V, depending on the layer, so only the mean of many is a prediction. A state's shares are of its weight inside VASP's PAW spheres, and another division would give other shares.", "zero_of_the_shifts": "The blank only adds HfO₂ to HfO₂, which should shift nothing, yet its vacuum step lies 0.26 ± 0.05 V from that of the stack with no layer, for an unknown cause. So the zero of these shifts is unsure by about that much, and those from the blank were mostly more negative than the measured ones.", "threshold_shift_of_all_cells_V": {"mean": -0.364, "standard_error": 0.089, "cells": 127, "mean_from_the_stack_with_no_layer": -0.092}, "r2SCAN": {"vacuum_step_hafnia_less_silica_eV": -0.04, "slab_gap_eV": 3.827, "highest_filled_state_shares": {"O": 0.93, "Si": 0.0, "Hf": 0.04, "Gd": 0.03, "P": 0.0}, "lowest_empty_state_shares": {"O": 0.47, "Si": 0.51, "Hf": 0.0, "Gd": 0.02, "P": 0.0}, "threshold_shift_V": -1.227, "largest_force_left_eV_per_angstrom": 0.093, "dopants": {"Gd": {"effective_coordination_number": 4.81, "oxygen_bond_angstrom": 2.245, "share_of_its_oxygens_on_Si": 0.22, "share_of_its_oxygens_on_Hf": 0.5}, "P": {"effective_coordination_number": 3.87, "oxygen_bond_angstrom": 1.527, "share_of_its_oxygens_on_Si": 0.27, "share_of_its_oxygens_on_Hf": 0.33}}, "Si_O_Si_bridges": 42, "oxygens_on_one_Si": 12, "O_O_bonds": 0}, "structure_from_the_learned_potentials": {"cell_angstrom": [10.5, 10.5, 30.0], "elements": "O O Si O O O O O O Si Si O Si Si Si O O O Si O O O Si O O O Si Si O O Si O O O Si O Si O O Si O O O O O Si O Si O Si Si O O Si Si Si O O O O O Si O O O O Si Si O O O O Hf O O Hf Hf O O Hf O O O Hf O O O O O O O O O Hf O O O Hf Hf O O Hf O Hf O O Hf O Hf O Hf O O O Hf O Hf Hf O O O O O Hf Hf O Hf Hf Hf Hf O O O O O O Hf O O O O Hf O O Gd O Gd O O O O O O O Gd P O O O O P O O Gd P P O O", "tags": "011110111000001011111011111000010110111000100010011000110110111011010101211221211111222112112222112221111222212121111222221121121111112211222222111111111111111111111111", "positions_angstrom": [[4.499, 5.243, 8.195], [2.142, 2.585, 9.722], [6.455, 0.509, 14.148], [5.005, 1.128, 14.079], [0.477, 8.097, 15.692], [5.368, 9.921, 8.024], [8.95, 5.639, 17.237], [1.778, 8.118, 11.504], [1.618, 4.026, 11.825], [0.792, 3.009, 8.845], [7.914, 2.068, 6.571], [8.447, 5.785, 8.704], [2.76, 0.124, 5.83], [0.438, 2.083, 6.06], [0.111, 4.389, 11.356], [2.792, 8.955, 5.417], [3.392, 2.121, 12.161], [0.156, 5.99, 11.008], [2.809, 3.192, 11.092], [7.874, 5.307, 11.234], [2.466, 1.057, 14.473], [0.823, 3.657, 5.676], [7.517, 6.25, 9.989], [6.155, 1.004, 10.048], [10.211, 8.388, 9.734], [7.659, 2.561, 11.47], [1.517, 1.051, 15.797], [3.788, 9.513, 8.218], [1.086, 4.467, 8.126], [6.609, 2.054, 5.566], [2.963, 7.455, 6.248], [5.874, 6.088, 10.128], [4.731, 3.863, 5.94], [6.984, 0.346, 12.634], [4.38, 5.531, 9.744], [4.02, 1.155, 5.412], [3.61, 1.964, 13.801], [4.398, 8.161, 12.003], [7.677, 7.848, 10.254], [8.201, 5.135, 7.247], [9.337, 1.757, 5.818], [6.716, 5.608, 6.678], [0.448, 5.2, 14.917], [8.079, 3.522, 7.275], [2.84, 0.066, 7.45], [6.01, 0.874, 8.44], [4.033, 4.226, 10.656], [5.057, 2.26, 6.098], [9.622, 5.495, 6.477], [7.923, 3.998, 12.232], [7.328, 0.997, 11.189], [3.342, 8.028, 7.725], [1.396, 0.926, 5.37], [5.08, 5.308, 6.665], [3.29, 8.154, 10.869], [7.533, 6.424, 17.213], [7.493, 1.018, 7.761], [4.331, 6.101, 14.38], [6.454, 9.491, 14.827], [1.676, 6.366, 6.265], [3.345, 6.688, 10.113], [8.903, 8.872, 10.638], [10.235, 3.437, 10.025], [4.261, 6.503, 5.867], [3.466, 9.389, 9.812], [9.626, 8.301, 12.015], [0.707, 5.04, 6.614], [0.316, 7.602, 11.089], [0.707, 1.94, 7.642], [0.962, 2.518, 16.105], [5.08, 1.998, 7.711], [8.464, 10.434, 10.618], [9.101, 4.723, 23.091], [5.524, 9.548, 20.952], [7.473, 9.555, 19.136], [3.849, 2.136, 24.196], [7.349, 2.137, 24.198], [3.794, 1.383, 18.974], [5.598, 6.086, 24.571], [2.031, 0.334, 19.128], [6.149, 2.745, 16.587], [5.599, 7.037, 20.543], [0.338, 6.667, 19.145], [9.248, 0.086, 19.047], [0.345, 8.86, 22.815], [9.102, 3.281, 24.62], [3.849, 8.859, 22.812], [5.383, 8.751, 17.504], [7.649, 1.16, 17.711], [3.853, 6.137, 22.613], [9.026, 7.114, 20.77], [0.272, 0.092, 15.208], [7.343, 8.858, 22.813], [9.094, 9.972, 23.098], [7.347, 6.139, 22.613], [9.094, 0.837, 24.57], [2.249, 7.024, 20.572], [0.4, 8.099, 20.642], [5.597, 9.976, 23.101], [7.353, 3.609, 22.804], [2.098, 3.279, 24.614], [0.298, 2.817, 20.446], [5.561, 4.323, 21.022], [5.61, 5.443, 19.246], [9.191, 4.288, 21.025], [0.349, 6.14, 22.611], [5.602, 4.725, 23.089], [5.598, 0.84, 24.577], [0.346, 7.382, 24.201], [9.153, 9.609, 20.988], [3.847, 7.383, 24.201], [2.061, 1.829, 20.66], [9.093, 8.527, 24.625], [7.357, 4.304, 19.212], [0.08, 4.221, 16.49], [0.437, 9.399, 19.168], [9.152, 5.574, 19.404], [0.347, 2.136, 24.195], [2.097, 6.084, 24.567], [3.851, 3.608, 22.803], [2.097, 0.837, 24.568], [0.345, 0.888, 22.611], [7.444, 6.876, 18.798], [7.349, 2.992, 20.731], [7.344, 7.383, 24.202], [3.908, 4.296, 19.069], [2.033, 5.475, 19.147], [2.097, 9.971, 23.096], [7.336, 8.275, 20.593], [3.858, 8.163, 20.784], [5.803, 1.865, 20.325], [8.881, 1.791, 20.307], [1.972, 4.302, 20.863], [6.157, 5.594, 17.053], [3.855, 0.888, 22.614], [2.097, 8.526, 24.624], [3.884, 2.777, 20.448], [0.206, 4.147, 18.876], [7.344, 0.889, 22.614], [0.349, 3.609, 22.801], [5.594, 8.53, 24.63], [2.101, 4.723, 23.089], [9.098, 6.086, 24.569], [5.6, 3.283, 24.616], [5.55, 6.564, 12.74], [1.82, 5.288, 17.135], [5.649, 0.216, 18.787], [3.99, 6.809, 18.542], [3.76, 3.379, 14.496], [8.697, 3.075, 16.389], [7.298, 7.444, 13.703], [7.56, 7.679, 16.173], [3.484, 9.135, 18.911], [7.512, 1.306, 15.112], [2.116, 6.471, 15.305], [7.556, 8.396, 14.822], [2.193, 9.565, 21.03], [3.101, 8.045, 16.563], [6.816, 4.348, 13.365], [9.445, 9.655, 17.099], [4.01, 8.174, 17.731], [8.918, 9.118, 14.699], [9.534, 4.0, 12.511], [5.461, 4.366, 15.205], [7.534, 2.124, 16.504], [10.133, 9.321, 15.802], [0.332, 1.44, 18.896], [2.117, 0.338, 17.096]]}, "structure_after_r2SCAN": {"cell_angstrom": [10.5, 10.5, 30.0], "elements": "O O Si O O O O O O Si Si O Si Si Si O O O Si O O O Si O O O Si Si O O Si O O O Si O Si O O Si O O O O O Si O Si O Si Si O O Si Si Si O O O O O Si O O O O Si Si O O O O Hf O O Hf Hf O O Hf O O O Hf O O O O O O O O O Hf O O O Hf Hf O O Hf O Hf O O Hf O Hf O Hf O O O Hf O Hf Hf O O O O O Hf Hf O Hf Hf Hf Hf O O O O O O Hf O O O O Hf O O Gd O Gd O O O O O O O Gd P O O O O P O O Gd P P O O", "tags": "011110111000001011111011111000010110111000100010011000110110111011010101211221211111222112112222112221111222212121111222221121121111112211222222111111111111111111111111", "positions_angstrom": [[4.499, 5.243, 8.195], [2.175, 2.582, 9.661], [6.641, 0.502, 14.025], [5.225, 1.206, 13.957], [0.68, 8.132, 15.288], [5.368, 9.921, 8.024], [9.228, 5.598, 16.981], [1.828, 8.112, 11.506], [1.696, 3.967, 11.795], [0.792, 3.009, 8.845], [7.914, 2.068, 6.571], [8.447, 5.785, 8.704], [2.76, 0.124, 5.83], [0.438, 2.083, 6.06], [0.188, 4.368, 11.372], [2.792, 8.955, 5.417], [3.534, 2.052, 11.999], [0.226, 5.97, 11.028], [2.879, 3.158, 11.022], [7.892, 5.274, 11.212], [2.672, 0.898, 14.251], [0.823, 3.657, 5.676], [7.551, 6.246, 9.987], [6.194, 0.998, 10.035], [10.279, 8.323, 9.682], [7.758, 2.523, 11.406], [1.723, 0.999, 15.576], [3.788, 9.513, 8.218], [1.086, 4.467, 8.126], [6.609, 2.054, 5.566], [2.963, 7.455, 6.248], [5.913, 6.1, 10.086], [4.731, 3.863, 5.94], [7.128, 0.249, 12.513], [4.412, 5.546, 9.737], [4.02, 1.155, 5.412], [3.756, 1.901, 13.634], [4.464, 8.198, 11.994], [7.73, 7.838, 10.253], [8.201, 5.135, 7.247], [9.337, 1.757, 5.818], [6.716, 5.608, 6.678], [0.613, 5.166, 14.665], [8.079, 3.522, 7.275], [2.84, 0.066, 7.45], [6.01, 0.874, 8.44], [4.073, 4.227, 10.61], [5.057, 2.26, 6.098], [9.622, 5.495, 6.477], [7.997, 3.948, 12.192], [7.433, 0.965, 11.1], [3.342, 8.028, 7.725], [1.396, 0.926, 5.37], [5.08, 5.308, 6.665], [3.34, 8.179, 10.882], [7.804, 6.368, 16.972], [7.493, 1.018, 7.761], [4.485, 6.026, 14.256], [6.616, 9.508, 14.747], [1.676, 6.366, 6.265], [3.4, 6.712, 10.122], [8.979, 8.859, 10.573], [10.262, 3.435, 10.036], [4.261, 6.503, 5.867], [3.469, 9.407, 9.809], [9.697, 8.325, 11.963], [0.707, 5.04, 6.614], [0.379, 7.584, 11.069], [0.707, 1.94, 7.642], [1.236, 2.493, 15.849], [5.08, 1.998, 7.711], [8.554, 10.421, 10.47], [9.4, 4.629, 22.775], [5.821, 9.47, 20.65], [7.781, 9.467, 18.861], [4.148, 2.042, 23.881], [7.648, 2.043, 23.883], [4.056, 1.343, 18.686], [5.897, 5.991, 24.256], [2.316, 0.274, 18.878], [6.426, 2.639, 16.488], [5.881, 6.97, 20.261], [0.633, 6.596, 18.873], [9.546, 0.006, 18.804], [0.644, 8.765, 22.499], [9.401, 3.186, 24.305], [4.148, 8.764, 22.496], [5.643, 8.637, 17.199], [8.016, 1.074, 17.464], [4.152, 6.043, 22.297], [9.325, 7.046, 20.487], [0.406, 0.139, 15.003], [7.642, 8.763, 22.498], [9.392, 9.877, 22.782], [7.646, 6.044, 22.297], [9.393, 0.743, 24.255], [2.549, 6.965, 20.277], [0.698, 8.021, 20.352], [5.896, 9.881, 22.786], [7.652, 3.514, 22.489], [2.397, 3.184, 24.299], [0.588, 2.75, 20.165], [5.85, 4.25, 20.724], [5.893, 5.382, 18.983], [9.485, 4.214, 20.728], [0.648, 6.045, 22.296], [5.9, 4.631, 22.774], [5.896, 0.746, 24.262], [0.645, 7.288, 23.886], [9.448, 9.528, 20.702], [4.146, 7.289, 23.885], [2.353, 1.779, 20.392], [9.392, 8.432, 24.31], [7.648, 4.26, 18.939], [0.336, 4.181, 16.246], [0.738, 9.335, 18.908], [9.446, 5.513, 19.134], [0.646, 2.041, 23.879], [2.396, 5.989, 24.252], [4.15, 3.513, 22.487], [2.396, 0.742, 24.252], [0.644, 0.794, 22.296], [7.727, 6.809, 18.553], [7.642, 2.93, 20.429], [7.642, 7.288, 23.886], [4.2, 4.24, 18.775], [2.322, 5.418, 18.867], [2.396, 9.876, 22.78], [7.632, 8.194, 20.31], [4.156, 8.097, 20.493], [6.087, 1.821, 20.021], [9.166, 1.731, 20.026], [2.267, 4.246, 20.563], [6.424, 5.54, 16.822], [4.154, 0.794, 22.298], [2.396, 8.432, 24.308], [4.167, 2.718, 20.149], [0.486, 4.087, 18.594], [7.643, 0.794, 22.299], [0.648, 3.514, 22.485], [5.893, 8.435, 24.314], [2.4, 4.628, 22.774], [9.396, 5.991, 24.254], [5.899, 3.188, 24.3], [5.69, 6.567, 12.648], [2.07, 5.241, 16.854], [5.933, 0.146, 18.49], [4.249, 6.739, 18.258], [3.779, 3.318, 14.336], [8.966, 3.043, 16.182], [7.44, 7.528, 13.504], [7.818, 7.633, 15.948], [3.788, 9.086, 18.637], [7.752, 1.318, 14.898], [2.292, 6.483, 15.029], [7.728, 8.423, 14.657], [2.495, 9.496, 20.737], [3.309, 8.021, 16.335], [6.893, 4.271, 13.321], [9.722, 9.54, 16.883], [4.266, 8.106, 17.46], [9.056, 9.186, 14.502], [9.595, 3.977, 12.501], [5.524, 4.232, 15.125], [7.829, 2.079, 16.316], [10.326, 9.322, 15.534], [0.62, 1.366, 18.653], [2.326, 0.26, 16.853]]}, "run_times": ["melt and quench of 2 cells with the learned potential PET-MAD, 64 runs (168 atoms): 2,026 to 5,715 s each on 4 vCPUs (AMD EPYC, Intel Xeon).", "r²SCAN relaxation in VASP, 127 runs (168 atoms): 1,042 to 12,945 s each on 16 vCPUs (AMD EPYC, Intel Xeon).", "HSE06 single point in VASP, 4 runs (168 atoms): 2,112 to 3,821 s each on 16 vCPUs (AMD EPYC)."]}